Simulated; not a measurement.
{"formula": "Co2NiIrAl4", "space_group": "R-3m", "property": "relaxed structure and formation energy", "method": {"name": "r²SCAN", "program": "dft", "known_error": "On magnetic metals in our tests, it missed measured formation enthalpies by 0.08 eV per atom and volumes by 2% on average."}, "notes": ["A learned potential took the relaxation's first steps, and DFT finished it. No distortion of lower symmetry was looked for, except any that an order of spins or orbitals brings, so the crystal may be unstable against one.", "The values with spin–orbit coupling rest on a further run, with no atom moved and the spins started along c. All the others leave it out.", "The hull is built from a list of measured and predicted phases of these elements, in the same method. Most of those were relaxed by a learned potential and then loosely by DFT, which in a few left the potential's cell as it was.", "In our tests the cohesive energies of 22 transition metals missed by 0.4 eV per atom on average, and a compound carries its elements' errors in proportion.", "The states at the Fermi level are averaged over about 0.1 eV.", "A label such as Al1 counts that element's sites, in the structure's order.", "Our list of phases has no other structure of this formula, so none was compared.", "r²SCAN puts the magnetic metals Cr, Fe and Co too low in energy beside many of their compounds, so one that has been made can seem unstable, most of all where that element is among its competing phases. In our tests, the formation energies of CoSb, Co₂P, Zr₂Co, HfCo₂, FeGe, FeSi and Cr₃Si lay about 0.1 to 0.2 eV per atom above measured ones, but those of Pt's alloys with Cr or Fe (CrPt₃, FePt, FePt₃ and Fe₃Pt) lay about as far below.", "r²SCAN can give a metal moments that are too large, or that the real one lacks, and can choose the wrong order."], "caution": "Some of these results are doubtful; see the notes after them.", "structure": {"cell": {"a": 4.107, "c": 20.11}, "sites": [["Co", "6c", 0, 0, 0.2512], ["Ni", "3a", 0, 0, 0], ["Ir", "3b", 0, 0, 0.5], ["Al", "6c", 0, 0, 0.1233], ["Al", "6c", 0, 0, 0.3735]], "relaxed_in": "r²SCAN", "before_relaxation": {"source": "a calculated one from the Alexandria database", "space_group": "R-3m", "cell": {"a": 4.127, "c": 20.202}, "sites": [["Co", "6c", 0, 0, 0.2504], ["Ni", "3a", 0, 0, 0], ["Ir", "3b", 0, 0, 0.5], ["Al", "6c", 0, 0, 0.1227], ["Al", "6c", 0, 0, 0.3729]]}}, "values": {"formation_energy_eV_per_atom": -0.709, "energy_above_hull_meV_per_atom": 6, "cohesive_energy_eV_per_atom": 5.16, "band_gap_eV": 0.0, "states_at_fermi_level_per_eV_per_atom": 0.2, "unenhanced_sommerfeld_coefficient_mJ_per_K2_per_mol_of_atoms": 0.48, "density_g_per_cm3": 8.08, "volume_Å3_per_atom": 12.24, "magnetic_order": "antiferromagnetic", "kind_of_order_is_decided_in_this_method": true, "net_moment_μB_per_formula_unit": 0.0, "formation_energy_with_spin_orbit_eV_per_atom": -0.703, "band_gap_with_spin_orbit_eV": 0.0, "states_at_fermi_level_with_spin_orbit_per_eV_per_atom": 0.2, "dimensions_of_bonding": 3, "is_polar": false, "nearest_neighbours_Å": {"Co–Al": 2.46, "Ni–Al": 2.48, "Ir–Al": 2.53}, "neighbours": {"Co": "8 Al at 2.46 to 2.57 Å, 3 Ni at 2.89 Å and 3 Ir at 2.92 Å", "Ni": "8 Al (2 at 2.48 and 6 at 2.51 Å) and 6 Co at 2.89 Å", "Ir": "8 Al (6 at 2.53 and 2 at 2.54 Å) and 6 Co at 2.92 Å", "Al1": "1 Ni at 2.48 Å, 4 Co (3 at 2.51 and 1 at 2.57 Å), 3 Ir at 2.53 Å and 6 Al (3 at 2.90 and 3 at 2.94 Å)", "Al2": "4 Co (1 at 2.46 and 3 at 2.52 Å), 3 Ni at 2.51 Å, 1 Ir at 2.54 Å and 6 Al (3 at 2.87 and 3 at 2.90 Å)"}, "lowest_mixture_of_other_formulas": [{"formula": "CoIrAl2", "space_group": "Fm-3m", "share_of_atoms": 0.5, "formation_energy_eV_per_atom": -0.816, "structure_is_from": "the Materials Project"}, {"formula": "CoNiAl2", "space_group": "Fm-3m", "share_of_atoms": 0.5, "formation_energy_eV_per_atom": -0.613, "structure_is_by_analogy": true}], "energy_above_that_mixture_meV_per_atom": 6}, "notes_on_the_results": {"notes": ["The formation energy is relative to ferromagnetic fcc Co (lower in r²SCAN than its usual form), ferromagnetic fcc Ni, fcc Ir and fcc Al.", "In its magnetic order, a distortion strains the crystal by up to 0.4% and shifts atoms by up to 0.01 Å, which is averaged out in the structure that is given.", "Its electrons could fill whole bands, but these overlap the next by at least 1.74 eV."]}, "run_times": {"relaxation_and_ground_state": ["The learned potential PET-OMat, first guess at the structure, which DFT may not use (8 atoms): 7 s on 4 vCPUs (Intel Xeon).", "r²SCAN single point, 7 runs (8 atoms): from 9 s (108 k-points, spin-polarised) to 62 s (864 k-points, spin-polarised) on 4 vCPUs, summing to 3.5 min.", "r²SCAN single point, 9 runs (16 atoms, spin-polarised): from 6 s (256 k-points, light settings) to 54 s (250 k-points, light settings) on 16 vCPUs, summing to 3.6 min.", "r²SCAN relaxation, 2 runs (spin-polarised): 31 s (8 atoms, 500 k-points, 4 steps) and 69 s (16 atoms, 224 k-points, 5 steps) on 16 vCPUs (Intel Xeon).", "r²SCAN single point with band energies (16 atoms, 432 k-points, bands at 298 k-points, spin-polarised): 1.7 min on 16 vCPUs (Intel Xeon).", "r²SCAN single point with density of states (16 atoms, 96 k-points, 768-point k-mesh for the density of states, spin-polarised): 24 s on 16 vCPUs (AMD EPYC).", "r²SCAN+SOC single point with density of states (16 atoms, 96 k-points, 768-point k-mesh for the density of states): 6.3 min on 16 vCPUs (AMD EPYC).", "Together these used 3.9 vCPU-hours."]}}